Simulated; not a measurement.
{"formula": "LaNi2GeN", "space_group": "Cmcm", "property": "Bader charges", "method": {"name": "r²SCAN, with Bader's analysis of the density", "program": "our DFT code", "known_error": "In our tests on over 100 crystals, our DFT code's and VASP's mean charges of an element differed by 0.01 e in the median, and by about 0.3 e at most, in perchlorates, where our DFT code's match a calculation with all the electrons."}, "notes": ["A Bader charge is not an oxidation state: in a salt it's usually smaller, and in an alloy it also counts how the atoms share the space.", "Our own script averages the atoms' charges, and gives any maximum of the density on a bond between two like atoms of a non-metal or metalloid to those atoms.", "Electrons between the atoms, as in an electride, count as an atom's unless the density has a maximum there."], "values": {"mean_charges_e": {"La": 1.71, "Ni": 0.03, "Ge": -0.26, "N": -1.5}, "mean_basin_volumes_Å3": {"La": 18.6, "Ni": 12.8, "Ge": 16.7, "N": 12.1}}, "structure": {"cell": {"a": 3.677, "b": 11.357, "c": 6.99}, "sites": [["La", "4c", 0, 0.4607, 0.25], ["Ni", "8f", 0, 0.1669, 0.0532], ["Ge", "4c", 0, 0.731, 0.25], ["N", "4a", 0, 0, 0]], "relaxed_in": "r²SCAN", "starting_structure": "a calculated one from the Alexandria database"}, "ground_state": {"method": "r²SCAN", "program": "our DFT code", "energy_above_hull_meV_per_atom": 45, "magnetic_order": "none"}, "run_times": {"this_property": ["Our DFT code, r²SCAN single point with Bader charges (10 atoms, 600 k-points): 46 s on 4 vCPUs (AMD EPYC)."]}}